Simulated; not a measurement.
{"formula": "FrMoBr6", "space_group": "C2/c", "property": "relaxed structure and formation energy", "method": {"name": "r²SCAN+U+rVV10 (U = 2.7 eV on Mo)", "program": "dft", "known_error": "On oxides and halides with a U in our tests, it missed measured formation enthalpies by 0.03 eV per atom and volumes by 2% on average."}, "notes": ["A learned potential took the relaxation's first steps, and DFT finished it. No distortion of lower symmetry was looked for, except any that an order of spins or orbitals brings, so the crystal may be unstable against one.", "The values with spin–orbit coupling rest on a further run, with no atom moved and the spins started along c. All the others leave it out.", "The hull is built from a list of measured and predicted phases of these elements, in the same method. Most of those were relaxed by a learned potential and then loosely by DFT, which in a few left the potential's cell as it was.", "The energies of the metals with a U, and of O₂, F₂ and Cl₂, each have a shift that is fitted to measured formation enthalpies.", "A label such as Br1 counts that element's sites, in the structure's order.", "The formation energy is relative to bcc Fr (a calculated form, as the solid has never been made), Mo's fitted energy and solid Br₂.", "Our list of phases has no other structure of this formula, so none was compared.", "Nearly all the compounds of Fr from which the hull is built are copies of like elements' compounds, so a missing competing phase is likelier than usual.", "Francium has no stable isotope, so this crystal is radioactive.", "r²SCAN+U+rVV10 can choose the wrong magnetic order, or give one to a crystal that really has none."], "caution": "Some of these results are doubtful; see the notes after them.", "values": {"formation_energy_eV_per_atom": -0.901, "energy_above_hull_meV_per_atom": 89, "band_gap_eV": 0.28, "gap_is_direct": false, "least_direct_gap_eV": 0.35, "density_g_per_cm3": 5.11, "volume_Å3_per_atom": 32.41, "magnetic_order": "ferromagnetic", "kind_of_order_is_decided_in_this_method": false, "net_moment_μB_per_formula_unit": 1.0, "formation_energy_with_spin_orbit_eV_per_atom": -0.902, "band_gap_with_spin_orbit_eV": 0.24, "dimensions_of_bonding": 3, "is_polar": false, "nearest_neighbours_Å": {"Mo–Br": 2.5, "Fr–Br": 3.71}, "neighbours": {"Fr": "12 Br at 3.71 to 3.83 Å [FrBr₁₂ anticuboctahedron]", "Mo": "6 Br (2 at 2.50, 2 at 2.51 and 2 at 2.52 Å) [MoBr₆ octahedron]", "Br1": "1 Mo at 2.50 Å and 2 Fr at 3.79 and 3.83 Å", "Br2": "1 Mo at 2.51 Å and 2 Fr at 3.78 and 3.82 Å", "Br3": "1 Mo at 2.52 Å and 2 Fr at 3.71 and 3.75 Å"}, "lowest_mixture_of_other_formulas": [{"formula": "Fr3Mo2Br9", "space_group": "P6_3/mmc", "share_of_atoms": 0.583, "formation_energy_eV_per_atom": -1.442, "structure_is_by_analogy": true}, {"formula": "Br2", "share_of_atoms": 0.25}, {"formula": "MoBr3", "space_group": "R-3", "share_of_atoms": 0.167, "formation_energy_eV_per_atom": -0.895, "structure_is_by_analogy": true}], "energy_above_that_mixture_meV_per_atom": 89}, "structure": {"cell": {"a": 12.551, "b": 6.532, "c": 12.903, "beta": 101.35}, "sites": [["Fr", "4e", 0, 0.0987, 0.25], ["Mo", "4c", 0.25, 0.25, 0], ["Br", "8f", 0.0767, 0.3976, 0.8981], ["Br", "8f", 0.1502, 0.0666, 0.5376], ["Br", "8f", 0.2127, 0.4174, 0.1653]], "relaxed_in": "r²SCAN+U+rVV10 (U = 2.7 eV on Mo)", "before_relaxation": {"source": "a guess, made by putting other elements into another crystal's structure, with its cell estimated from like compounds, by learned potentials and a fit to DFT's volumes", "space_group": "C2/c", "cell": {"a": 12.591, "b": 6.722, "c": 12.927, "beta": 101.99}, "sites": [["Fr", "4e", 0, 0.0965, 0.25], ["Mo", "4c", 0.25, 0.25, 0], ["Br", "8f", 0.0756, 0.398, 0.8984], ["Br", "8f", 0.1494, 0.0588, 0.5337], ["Br", "8f", 0.2154, 0.4049, 0.1678]]}}, "notes_on_the_results": {"notes": ["The relaxed crystal is itself among the listed phases, one built by analogy with a form of CsMoBr₆.", "The magnetic order is undecided, since the lowest states are too close to rank with confidence.", "The gap depends on the order: in r²SCAN+U+rVV10 and on the same k-points, another state, with opposed spins and no net moment, has a gap that is 0.13 eV wider.", "Occupations of the d shells' natural orbitals, out of 1 for each spin, with U = 2.7 eV on Mo: Mo, majority 0.99, 0.53, 0.51, 0.48, 0.45 and minority 0.46 × 2, 0.25, 0.24, 0.18.", "The electrons with a U may settle in several states, and this is the lowest that a search found in this cell.", "The band gap is indirect, from the zone-boundary point k = (1, 0, 0) to Γ. Both edges of the gap belong to the majority spin. The least direct gap within one spin lies at the zone-boundary point k = (1, 0, 0). Here k is in the reciprocal axes of the conventional cell.", "Spin–orbit coupling changes the gap by at most a third, and on average narrows the direct gaps by under a third of the least one, so the bands are taken not to be inverted by it.", "The gap in r²SCAN+U+rVV10 may be too narrow, but a U on Mo or W can also open a gap in a crystal that is really a metal."]}, "run_times": {"relaxation_and_ground_state": ["The learned potential PET-MAD, first guess at the structure, which DFT may not use (16 atoms): 10 s on 4 vCPUs (AMD EPYC).", "r²SCAN+U+rVV10 single point, 26 runs: from 24 s (16 atoms, 50 k-points, light settings) to 5.3 min (32 atoms, 36 k-points, spin-polarised) on 16 vCPUs, summing to 44 min.", "r²SCAN+U+rVV10 single point, 6 runs (16 atoms, 15 k-points, spin-polarised, light settings): 36 to 83 s each on 4 vCPUs (Intel Xeon), summing to 7.2 min.", "r²SCAN+U+rVV10 search for the lowest filling of the orbitals, 2 runs (16 atoms, 9 k-points, spin-polarised, light settings): 2.3 to 17 min each on 4 vCPUs (Intel Xeon).", "r²SCAN+U+rVV10 relaxation (16 atoms, 48 k-points, spin-polarised, 6 steps): 7.8 min on 16 vCPUs (Intel Xeon).", "r²SCAN+U+rVV10 single point with band energies, 3 runs (16 atoms, spin-polarised): from 60 s (24 k-points, bands at 15 k-points) to 1.7 min (72 k-points, bands at 78 k-points) on 16 vCPUs (Intel Xeon), summing to 4.3 min.", "r²SCAN+U+rVV10+SOC single point with band energies, 2 runs (16 atoms, 24 k-points): 4.6 min (bands at 15 k-points) and 24 min (with a search for the band edges over many further k-points) on 16 vCPUs (Intel Xeon).", "Together these used 24 vCPU-hours."]}}